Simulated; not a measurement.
{"formula": "Ti4VCo5", "space_group": "P4/mmm", "property": "optical response and colour of a metal", "method": {"name": "r²SCAN", "program": "dft", "known_error": "In our tests on 21 metals, its reflectance near 633 nm missed the measured one by 4 percentage points in the median, but by 19 to 28 in copper, TiN and AuAl₂, and in an earlier test by 38 in VN."}, "notes": ["The spectrum is that of independent particles, without local fields or spin–orbit coupling. The free electrons' damping isn't calculated, but taken as 0.1 eV. The transitions between bands are smeared by 0.1 eV, and their lifetimes, which would smooth peaks and dips, are left out.", "A reflectance is a flat surface's at normal incidence, and the colour is that of its mirror reflection in daylight. They and ε are means over polarisations. The film is free-standing and has that mean ε, and the sunlight is AM1.5G. The sphere is far smaller than the wavelength, and a value for a range is a mean over photon energy.", "These are the figures of the magnetic order that is given, and can change much with that order. The plasma energy and colour can be far off if the moments are false.", "The lowest plasmon is taken as the first energy at which ε₁ rises through zero with an ε₂ under 2, or under 5 if that zero is sharp. The strongest peak of energy loss can lie far higher. Over 8 eV ε₁ often grazes zero, so the plasmon can be many eV wide, and another zero could have counted. Its energy hasn't been tested against measurement.", "The remaining notes are on the crystal's structure and ground state.", "r²SCAN puts the magnetic metals Cr, Fe and Co too low in energy beside many of their compounds, so one that has been made can seem unstable, most of all where that element is among its competing phases.", "r²SCAN can give a metal moments that are too large, or that the real one lacks, and can choose the wrong order."], "values": {"unscreened_plasma_energy_of_free_electrons_eV": 3.89, "least_unscreened_plasma_energy_over_polarisations_eV": 3.52, "polarisation_of_plasmon_and_onset": "across c", "lowest_plasmon_eV": 15.93, "interband_onset_eV": null, "reflectance_percent": {"450 nm": 55, "550 nm": 50, "633 nm": 49, "650 nm": 49}, "permittivity_at_633_nm": {"ε1": 14, "ε2": 20}, "interband_ε2": {"0.5 eV": 43, "0.75 eV": 22, "1 eV": 16, "1.25 eV": 13, "1.5 eV": 17, "2 eV": 20, "3 eV": 31, "5 eV": 9.0}, "colour_CIELAB": {"L*": 76, "a*": 1, "b*": -5, "C*": 5}, "sunlight_absorbed_by_an_opaque_piece_percent": 48, "daylight_through_a_10_nm_film_percent": 19, "width_of_hyperbolic_range_eV": 0.0, "absorption_of_a_small_sphere_in_water_um2_per_um3": {"400 to 700 nm": 7.3, "700 to 1350 nm": 5.3}, "mean_interband_ε2_from_800_to_2500_nm": 20}, "structure": {"cell": {"a": 2.974, "c": 14.784}, "sites": [["Ti", "2g", 0, 0, 0.1951], ["Ti", "2g", 0, 0, 0.3984], ["V", "1a", 0, 0, 0], ["Co", "1d", 0.5, 0.5, 0.5], ["Co", "2h", 0.5, 0.5, 0.0967], ["Co", "2h", 0.5, 0.5, 0.2974]], "relaxed_in": "r²SCAN", "starting_structure": "a calculated one from the Alexandria database"}, "ground_state": {"method": "r²SCAN", "program": "dft", "energy_above_hull_meV_per_atom": 3, "magnetic_order": "ferromagnetic"}, "notes_on_the_results": {"notes": ["The free electrons' plasma energy is 3.89 eV (4.1 across c and 3.5 along c). The plasmon is given for light polarised across c, where the crystal conducts best. That polarisation's ε₁ first rises through zero at 1.01 eV, but with an ε₂ of 16 that is too damped to count as a plasmon. The lowest zero that is sharp, or has little loss, is the plasmon at 15.93 eV.", "Up to 8 eV, the mean ε₂ of the transitions between bands has a local peak of 31 at 3.0 eV. For light polarised across c, the ε₂ of the transitions between bands is already over 1 at 0.3 eV, the lowest energy that is looked at, so no onset is given. A clear window, in which it stays under 1 just above the plasmon, is looked for only where the plasmon lies under 5 eV.", "Between 0.5 and 5 eV, a small sphere of it in water absorbs with its most prominent peak at 1.12 eV, where its cross-section for each volume is 6.8 μm² per μm³ and ε is 1.1 + 14i for the polarisation that absorbs most. By 5 eV that cross-section has risen further, to 57. The sphere's plasmon needs ε₁ near −3.5 and a small ε₂.", "From 1.02 eV to 1.10 eV, ε₁ is negative for one polarisation and positive for another. But to count as hyperbolic it has to be larger in size than ε₂ in both, and no such range is 0.05 eV wide. Within that stretch it comes nearest at 1.06 eV, where ε is 2.0 + 15i across c and −2.0 + 17i along c."]}, "run_times": {"this_property": ["r²SCAN single point with independent-particle optics (10 atoms, 676 k-points, 338-point k-mesh for the optics, 171 bands, k·p interpolation between the k-points, spin-polarised): 4.8 min on 4 vCPUs (AMD EPYC)."]}}